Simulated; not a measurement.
{"material": "amorphous SiO₂/largely crystalline HfO₂ with an oxide layer of 50% Ge and 50% Lu", "family": "dipole layers between amorphous silica and largely crystalline hafnia", "design": {"dopant": "Ge", "codopant": "Lu", "share": 50}, "added_cations_1e14_per_cm2": {"Ge": 3.63, "Lu": 3.63}, "method": "Learned potentials made this structure. NEP89 quenched the two films, and PET-MAD relaxed them, and then, with every mass set to 25 u, melted the middle of the stack at 5000 K, held it at 3200 K for 4.5 ps, cooled it to 1400 K in 9 ps and then to 100 K, and relaxed it. r²SCAN at 500 eV (PAW, Γ point, dipole correction) then relaxed it for up to 12 steps, towards 0.12 eV/Å. Atoms tagged 0 stayed where the potentials put them, and those tagged 2 moved as one body. The undoped stacks' and crystalline oxides' values were calculated beforehand in the DFT code, with the same PAW files. A threshold shift is the vacuum step of a blank, which is the same stack with a layer of HfO₂, less this stack's.", "check_against_measurements": "This method missed its check: for six elements, differences between mean shifts were 0.32 V off, where 0.25 was allowed and predicting no change gives 0.44. That supports a large change's direction, and not its size. The other quantities are unchecked. No measured shift was compared for Ge. No measured shift was compared for Lu.", "limits": "There is no silicon channel, gate metal or fixed charge, and the layer was put at the interface by hand. The potentials have no explicit long-range electrostatics. PET-MAD's energies favour large dipoles more than r²SCAN's do, so it probably exaggerates differences between layers. The slab's free faces can set its gap. The melt's height is fixed by an assumed volume for each oxide, which the added thickness mostly repeats.", "note": "This is one small glass. Its step scatters from glass to glass by 0.6 to 1.2 V, depending on the layer, so only the mean of many is a prediction. A state's shares are as the DFT code divides it among the atoms, and another division would give other shares.", "zero_of_the_shifts": "The blank only adds HfO₂ to HfO₂, which should shift nothing, yet its vacuum step lies 0.26 ± 0.05 V from that of the stack with no layer, for an unknown cause. So the zero of these shifts is unsure by about that much, and those from the blank were mostly more negative than the measured ones. This layer's mean shift is negative from the blank and positive from the stack with no layer, so the calculation doesn't show which way it moves a threshold.", "threshold_shift_of_all_cells_V": {"mean": -0.124, "standard_error": 0.075, "cells": 124, "mean_from_the_stack_with_no_layer": 0.142}, "r2SCAN": {"vacuum_step_hafnia_less_silica_eV": -0.655, "slab_gap_eV": 3.886, "highest_filled_state_shares": {"Si": 0.0, "O": 0.95, "Hf": 0.05, "Lu": 0.0, "Ge": 0.0}, "lowest_empty_state_shares": {"Si": 0.06, "O": 0.62, "Hf": 0.1, "Lu": 0.04, "Ge": 0.19}, "threshold_shift_V": -0.586, "largest_force_left_eV_per_angstrom": 0.066, "dopants": {"Ge": {"effective_coordination_number": 4.06, "oxygen_bond_angstrom": 1.774, "share_of_its_oxygens_on_Si": 0.33, "share_of_its_oxygens_on_Hf": 0.47}, "Lu": {"effective_coordination_number": 5.15, "oxygen_bond_angstrom": 2.204, "share_of_its_oxygens_on_Si": 0.44, "share_of_its_oxygens_on_Hf": 0.5}}, "Si_O_Si_bridges": 43, "oxygens_on_one_Si": 10, "O_O_bonds": 0}, "structure_from_the_learned_potentials": {"cell_angstrom": [10.5, 10.5, 29.0], "elements": "Si Si O O O O Si Si O Si Si Si O O Si O O O O O Si Si Si O Si Si O O Si Si O Si O O O O O Si Si O O O O O O O O O O O Si O Si O O O Si O O O Si O O O O O O O O Si Si O O O O O Hf Hf Hf O O O Hf O O O O O Hf O Hf O Hf O O O O Hf O O Hf O Hf Hf Hf O O Hf Hf O Hf O O O O O Hf O O O O O Hf Hf Hf O Hf O Hf O O O O O O Hf O O O O O Hf O Hf O O O O O O Lu Ge Lu O O O Ge O O Ge Lu O Ge O Lu O", "tags": "1110111010001000001010101001111100010000111001100100101001011110011001011121111112121222212121211222122211121122221211122121211222111122222211211111111111111111111111", "positions_angstrom": [[1.97, 0.616, 12.24], [8.086, 1.084, 9.119], [1.648, 5.628, 9.419], [2.651, 1.291, 7.179], [2.46, 10.154, 13.455], [0.434, 0.96, 12.206], [1.897, 8.912, 14.478], [8.625, 1.405, 6.07], [8.984, 9.753, 12.044], [2.862, 2.906, 7.11], [1.826, 6.92, 8.463], [10.411, 3.842, 6.02], [7.676, 8.162, 10.217], [6.499, 3.457, 7.343], [7.624, 4.631, 7.387], [4.256, 3.054, 6.188], [7.015, 5.874, 6.563], [8.949, 10.359, 5.647], [8.446, 7.55, 12.877], [7.37, 8.236, 5.522], [9.429, 0.741, 11.713], [3.783, 0.12, 7.217], [2.73, 4.532, 9.831], [3.461, 9.398, 6.186], [9.68, 7.942, 13.983], [7.291, 8.768, 8.728], [8.755, 1.414, 7.713], [3.974, 0.544, 15.256], [8.801, 3.443, 12.764], [7.422, 3.933, 10.15], [8.549, 7.727, 18.096], [4.98, 5.053, 11.574], [2.096, 7.242, 5.317], [6.136, 8.044, 7.838], [7.091, 1.838, 5.584], [3.219, 5.472, 16.84], [9.135, 4.276, 6.933], [0.604, 6.722, 5.804], [6.324, 7.329, 6.374], [3.176, 3.6, 8.568], [2.613, 2.038, 13.081], [10.366, 3.814, 12.925], [7.365, 2.383, 9.724], [7.843, 4.937, 8.951], [9.776, 2.42, 5.438], [0.666, 8.428, 13.512], [1.756, 8.335, 9.313], [1.421, 3.504, 6.603], [3.222, 7.095, 7.639], [8.364, 4.235, 11.428], [3.409, 7.758, 6.161], [8.639, 8.682, 7.769], [7.782, 8.684, 11.789], [4.869, 7.239, 5.652], [3.793, 8.479, 11.017], [10.0, 7.893, 5.539], [8.78, 8.806, 6.12], [2.444, 0.164, 10.792], [7.026, 10.352, 8.976], [5.948, 4.168, 10.683], [2.705, 3.672, 12.622], [4.272, 4.016, 12.633], [2.163, 3.634, 11.093], [5.224, 0.85, 6.992], [3.758, 9.966, 8.678], [2.83, 2.79, 16.096], [3.873, 5.477, 10.48], [0.204, 5.249, 5.183], [0.657, 6.54, 7.421], [2.973, 9.293, 9.944], [5.748, 2.313, 6.471], [9.339, 0.848, 10.115], [8.636, 4.153, 18.06], [6.27, 2.669, 19.963], [7.893, 2.425, 23.811], [9.183, 8.969, 15.11], [7.483, 5.973, 18.295], [5.01, 4.278, 19.771], [4.683, 7.787, 19.674], [3.328, 7.837, 17.861], [8.377, 2.352, 16.303], [2.643, 5.93, 23.805], [9.957, 7.688, 19.71], [10.334, 2.428, 23.754], [8.062, 4.04, 14.092], [7.895, 5.924, 23.806], [2.636, 9.429, 23.809], [10.288, 7.681, 21.797], [9.039, 7.677, 23.384], [10.462, 4.158, 15.723], [6.452, 9.425, 22.284], [1.058, 2.372, 20.051], [9.04, 0.674, 23.386], [0.903, 5.909, 20.161], [7.566, 4.172, 21.994], [5.974, 7.401, 17.98], [0.982, 4.238, 18.192], [3.786, 0.676, 23.384], [5.038, 0.675, 21.799], [7.568, 0.673, 21.998], [4.502, 3.972, 16.567], [5.039, 7.674, 21.797], [3.786, 7.678, 23.381], [3.789, 4.177, 23.386], [9.873, 0.582, 19.732], [6.2, 9.153, 20.082], [3.157, 7.916, 14.524], [1.203, 5.93, 22.278], [7.237, 9.227, 18.444], [6.257, 5.902, 20.115], [6.453, 5.924, 22.283], [7.567, 7.676, 21.996], [5.038, 4.175, 21.801], [10.29, 0.676, 21.798], [0.824, 9.492, 20.076], [10.335, 5.929, 23.751], [2.125, 6.062, 18.426], [5.692, 9.846, 17.22], [5.999, 4.452, 17.944], [2.316, 7.68, 21.99], [2.318, 0.679, 21.993], [3.172, 0.678, 17.875], [6.452, 2.422, 22.284], [7.457, 2.442, 18.275], [1.2, 9.43, 22.279], [1.451, 9.46, 15.937], [1.927, 2.417, 18.234], [10.331, 9.43, 23.754], [1.203, 2.428, 22.281], [2.641, 2.429, 23.81], [8.963, 2.401, 19.766], [8.81, 9.396, 19.946], [8.908, 5.903, 19.816], [8.575, 1.857, 12.534], [5.077, 9.425, 23.752], [9.04, 4.173, 23.382], [5.083, 2.425, 23.758], [5.085, 5.929, 23.757], [7.888, 9.425, 23.817], [2.317, 4.178, 21.994], [3.389, 9.235, 19.897], [10.063, 4.206, 19.686], [10.289, 4.174, 21.796], [2.11, 9.401, 18.434], [6.405, 9.27, 12.26], [3.65, 5.949, 19.728], [7.888, 5.59, 16.188], [5.296, 5.18, 15.283], [10.033, 6.373, 14.395], [3.597, 3.396, 18.617], [4.748, 8.228, 12.869], [2.487, 1.458, 14.977], [9.954, 0.203, 16.108], [0.557, 0.658, 18.012], [2.098, 4.698, 13.744], [5.635, 6.256, 12.398], [0.408, 4.875, 14.207], [0.846, 7.666, 18.234], [0.787, 1.389, 15.045], [8.712, 4.03, 15.953], [6.949, 6.1, 14.224], [8.239, 0.515, 18.086], [4.669, 0.663, 16.896], [5.909, 7.79, 14.697], [4.524, 7.202, 16.128], [5.598, 2.134, 17.03]]}, "structure_after_r2SCAN": {"cell_angstrom": [10.5, 10.5, 29.0], "elements": "Si Si O O O O Si Si O Si Si Si O O Si O O O O O Si Si Si O Si Si O O Si Si O Si O O O O O Si Si O O O O O O O O O O O Si O Si O O O Si O O O Si O O O O O O O O Si Si O O O O O Hf Hf Hf O O O Hf O O O O O Hf O Hf O Hf O O O O Hf O O Hf O Hf Hf Hf O O Hf Hf O Hf O O O O O Hf O O O O O Hf Hf Hf O Hf O Hf O O O O O O Hf O O O O O Hf O Hf O O O O O O Lu Ge Lu O O O Ge O O Ge Lu O Ge O Lu O", "tags": "1110111010001000001010101001111100010000111001100100101001011110011001011121111112121222212121211222122211121122221211122121211222111122222211211111111111111111111111", "positions_angstrom": [[1.895, 0.405, 12.188], [8.12, 1.037, 9.109], [1.611, 5.605, 9.396], [2.651, 1.291, 7.179], [2.276, 9.883, 13.403], [0.374, 0.802, 12.18], [1.876, 8.495, 14.349], [8.625, 1.405, 6.07], [9.046, 9.51, 11.977], [2.862, 2.906, 7.11], [1.826, 6.92, 8.463], [10.411, 3.842, 6.02], [7.648, 8.07, 10.158], [6.499, 3.457, 7.343], [7.624, 4.631, 7.387], [4.256, 3.054, 6.188], [7.015, 5.874, 6.563], [8.949, 10.359, 5.647], [8.459, 7.259, 12.706], [7.37, 8.236, 5.522], [9.415, 0.508, 11.62], [3.783, 0.12, 7.217], [2.648, 4.477, 9.833], [3.461, 9.398, 6.186], [9.674, 7.557, 13.839], [7.291, 8.768, 8.728], [8.755, 1.414, 7.713], [4.005, 0.053, 15.026], [8.704, 3.158, 12.655], [7.357, 3.898, 10.105], [8.496, 7.125, 17.922], [4.93, 4.833, 11.493], [2.096, 7.242, 5.317], [6.136, 8.044, 7.838], [7.091, 1.838, 5.584], [3.278, 4.897, 16.68], [9.135, 4.276, 6.933], [0.604, 6.722, 5.804], [6.324, 7.329, 6.374], [3.176, 3.6, 8.568], [2.598, 1.758, 12.98], [10.28, 3.505, 12.736], [7.467, 2.349, 9.722], [7.843, 4.937, 8.951], [9.776, 2.42, 5.438], [0.688, 7.94, 13.373], [1.757, 8.304, 9.321], [1.421, 3.504, 6.603], [3.222, 7.095, 7.639], [8.127, 4.154, 11.509], [3.409, 7.758, 6.161], [8.639, 8.682, 7.769], [7.812, 8.477, 11.747], [4.869, 7.239, 5.652], [3.878, 8.413, 10.958], [10.0, 7.893, 5.539], [8.78, 8.806, 6.12], [2.389, 0.026, 10.745], [7.026, 10.352, 8.976], [5.806, 4.056, 10.415], [2.688, 3.39, 12.524], [4.262, 3.721, 12.5], [2.097, 3.469, 11.012], [5.224, 0.85, 6.992], [3.758, 9.966, 8.678], [2.894, 2.294, 15.912], [3.743, 5.41, 10.575], [0.204, 5.249, 5.183], [0.657, 6.54, 7.421], [3.01, 9.221, 9.919], [5.748, 2.313, 6.471], [9.383, 0.639, 10.025], [8.626, 3.552, 17.864], [6.234, 2.049, 19.77], [7.854, 1.797, 23.6], [9.181, 8.587, 14.953], [7.448, 5.381, 18.155], [4.967, 3.67, 19.576], [4.606, 7.221, 19.481], [3.259, 7.247, 17.661], [8.454, 1.787, 16.114], [2.604, 5.302, 23.594], [9.918, 7.088, 19.502], [10.295, 1.8, 23.543], [8.025, 3.583, 14.054], [7.856, 5.296, 23.596], [2.597, 8.801, 23.598], [10.249, 7.053, 21.587], [9.0, 7.049, 23.173], [10.452, 3.751, 15.568], [6.413, 8.797, 22.073], [1.024, 1.786, 19.842], [9.001, 0.046, 23.175], [0.888, 5.288, 19.951], [7.526, 3.544, 21.784], [5.918, 6.795, 17.808], [0.963, 3.641, 17.974], [3.747, 0.048, 23.173], [5.0, 0.047, 21.589], [7.529, 0.045, 21.787], [4.562, 3.44, 16.345], [5.0, 7.046, 21.586], [3.748, 7.05, 23.17], [3.75, 3.549, 23.175], [9.824, -0.029, 19.553], [6.154, 8.547, 19.874], [3.197, 7.579, 14.333], [1.164, 5.302, 22.067], [7.182, 8.621, 18.234], [6.233, 5.27, 19.929], [6.414, 5.296, 22.072], [7.528, 7.048, 21.785], [5.0, 3.548, 21.59], [10.251, 0.048, 21.588], [0.766, 8.866, 19.858], [10.296, 5.301, 23.54], [2.101, 5.459, 18.226], [5.595, 9.208, 17.026], [6.007, 3.826, 17.771], [2.278, 7.052, 21.779], [2.279, 0.052, 21.782], [3.126, 0.096, 17.614], [6.413, 1.794, 22.073], [7.411, 1.851, 18.107], [1.161, 8.802, 22.068], [1.448, 8.948, 15.827], [1.911, 1.834, 18.016], [10.292, 8.802, 23.543], [1.164, 1.8, 22.07], [2.602, 1.801, 23.599], [8.924, 1.794, 19.569], [8.753, 8.796, 19.733], [8.896, 5.284, 19.631], [8.453, 1.6, 12.327], [5.038, 8.797, 23.541], [9.001, 3.546, 23.171], [5.044, 1.797, 23.547], [5.046, 5.301, 23.546], [7.849, 8.798, 23.606], [2.278, 3.55, 21.784], [3.328, 8.674, 19.658], [10.061, 3.587, 19.484], [10.25, 3.546, 21.585], [2.031, 8.812, 18.184], [6.472, 9.078, 12.293], [3.628, 5.355, 19.524], [7.868, 5.065, 16.093], [5.338, 4.7, 15.091], [9.88, 5.964, 14.246], [3.571, 2.778, 18.446], [4.831, 7.953, 12.812], [2.484, 0.954, 14.848], [9.793, -0.137, 15.988], [0.498, 0.073, 17.846], [2.036, 4.386, 13.638], [5.677, 5.975, 12.314], [0.335, 4.501, 14.062], [0.794, 7.041, 18.019], [0.789, 0.983, 15.063], [8.72, 3.515, 15.857], [7.023, 5.698, 14.121], [8.171, -0.08, 17.86], [4.652, 0.084, 16.682], [5.96, 7.366, 14.622], [4.514, 6.683, 15.969], [5.612, 1.533, 16.837]]}, "run_times": ["melt and quench of 2 cells with the learned potential PET-MAD, 64 runs (166 atoms): 2,081 to 5,269 s each on 4 vCPUs (AMD EPYC, Intel Xeon).", "r²SCAN relaxation, 128 runs (166 atoms): 111 to 739 s each on 16 vCPUs (AMD EPYC, Intel Xeon).", "HSE06 single point, 4 runs (166 atoms): 415 to 2,049 s each on 16 vCPUs (AMD EPYC, Intel Xeon)."]}